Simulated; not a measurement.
{"formula": "MnNp2N3", "space_group": "Immm", "property": "orbital make-up of the electronic states", "method": {"name": "r²SCAN, with Löwdin's projections of the states", "program": "our DFT code", "known_error": "In our tests on 61 crystals, our DFT code and VASP agreed within 0.05 eV on a centre and 1 point on a share nine times in ten, but another choice of orbitals often changes a share by 10 to 60% of itself, and typically moves a centre by 0.1 eV, or by 0.3 for an early metal's d and 0.7 for a metal's p."}, "notes": ["Our DFT code projects the states on free atoms' orbitals, made orthogonal by Löwdin's method, and our own script averages over energy, so counts and shares are approximate.", "A shell's centre is the mean energy of the middle 80% of its filled states, over all its element's atoms, and its marks are the means around their 10% and 90% points. Its count includes its share of the bonds, so a formally empty shell has one too.", "What a shell has below the lowest energy that is counted, as in the 2s bands of N, O and F, is left out, so its count can be short.", "Energies are from the Fermi level, and states are counted down to −12 eV. A shell may have gaps between its marks, so its centre is a mean and needn't be a level. Weight in a distant band can pull a mark far out, and the centre too.", "In reality the 5f states of Np are much changed by spin–orbit coupling and by correlation, which are left out, so their figures are only a rough guide.", "Densities of states are of both spins, and are converged to about 5%, except beside narrow peaks and in dips. Those at the Fermi level are averaged over about 0.1 eV, so beside a steep edge they take in its tail.", "The rest of the states lies in shells that aren't named, such as most elements' outer s, or in no orbital, as between the atoms. Most metals' empty p shells aren't projected on, so their neighbours' counts and shares take in part of that weight.", "The d shell of Np is wide enough to take in part of the neighbours' states, so its weight in the filled states and at the Fermi level can be too high.", "The remaining notes are on the crystal's structure and ground state.", "A partly filled 5f shell has several states in r²SCAN, and a calculation can end in one that is up to 0.1 eV per atom above the lowest, with another gap and another ranking of the magnetic orders. In our tests, r²SCAN's volumes for metals with moments on uranium, plutonium or americium ran from 6% too small to 15% too large.", "The ground state's moments on neptunium are the spins alone, without the orbital moments that spin–orbit coupling brings. The real moments on neptunium, and their order, may be quite different, and in many such metals they vanish.", "DFT can miss strong correlation in the 5f bands of neptunium, so the real states at the Fermi level may be quite different.", "r²SCAN can give a metal moments that are too large, or that the real one lacks, and can choose the wrong order."], "values": {"filled_shells": {"Mn 3d": {"electrons_per_atom": 5.3, "centre_eV": -3.05, "lower_mark_eV": -5.5, "upper_mark_eV": -1.0}, "Np 6d": {"electrons_per_atom": 1.8, "centre_eV": -3.66, "lower_mark_eV": -5.7, "upper_mark_eV": -1.1}, "Np 5f": {"electrons_per_atom": 3.9, "centre_eV": -1.03, "lower_mark_eV": -3.2, "upper_mark_eV": -0.3}, "N 2p": {"electrons_per_atom": 3.9, "centre_eV": -3.93, "lower_mark_eV": -5.8, "upper_mark_eV": -2.1}}, "states_at_the_fermi_level_per_eV_per_atom": 0.3, "mean_states_per_eV_per_atom_in_ranges_from_the_fermi_level": {"−1.5 to 0 eV": 0.94, "−0.3 to 0 eV": 0.58, "0 to 0.3 eV": 0.35, "0 to 1.5 eV": 0.93}, "shares_at_the_fermi_level_percent": {"Np 5f": 69, "Np 6d": 12, "Mn 3d": 11, "N 2p": 5, "the rest": 3}, "states_at_the_fermi_level_per_eV_per_atom_of_its_element": {"Mn 3d": 0.19, "Np 6d": 0.11, "Np 5f": 0.62, "N 2p": 0.028}}, "structure": {"cell": {"a": 3.373, "b": 3.786, "c": 12.294}, "sites": [["Mn", "2a", 0, 0, 0], ["Np", "4i", 0, 0, 0.3535], ["N", "2d", 0.5, 0, 0.5], ["N", "4i", 0, 0, 0.1655]], "relaxed_in": "r²SCAN", "starting_structure": "a calculated one, made by putting other elements into a structure from the Materials Project or the Crystallography Open Database and relaxing it with the learned potential PET-OMat"}, "ground_state": {"method": "r²SCAN", "program": "our DFT code", "energy_above_hull_meV_per_atom": 0, "magnetic_order": "ferrimagnetic"}, "notes_on_the_results": {"notes": ["Within 1.5 eV of the Fermi level the density of states, per eV and atom and averaged over about 0.1 eV, is highest (1.55) at −1.15 eV. It stays above half of that from −1.33 to −0.28 eV. Within 1.5 eV of the Fermi level it is lowest (0.26) at +0.05 eV.", "The remaining notes are on the crystal's structure and ground state.", "Spin–orbit coupling takes the ground state's density of states at the Fermi level from 0.30 to 0.39 per eV per atom."]}, "run_times": {"this_property": ["Our DFT code, r²SCAN single point with density of states (6 atoms, 11×11×11 k-mesh, 20×20×20 k-mesh for the density of states, spin-polarised): 72 s on 16 vCPUs (Intel Xeon)."]}}